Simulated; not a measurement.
{"formula": "HfRh", "space_group": "Pm-3m", "property": "phonon-limited electrical resistivity", "method": {"name": "An attempt at harmonic phonons and their coupling to the electrons by linear response in r²SCAN, without spin–orbit coupling", "program": "dft", "known_error": "In our tests, several metals that have been made had an imaginary phonon in PBEsol, and of the 48 that didn't, three had one in r²SCAN."}, "notes": ["The remaining notes are on the crystal's structure and ground state.", "A real form can lie above another if it is made at high pressure or temperature. DFT can also misrank two forms, as r²SCAN puts rutile above anatase, and hcp Co above bcc."], "values": {"resistivity_300K_microohm_cm": null}, "structure": {"cell": {"a": 3.254}, "sites": [["Hf", "1a", 0, 0, 0], ["Rh", "1b", 0.5, 0.5, 0.5]], "relaxed_in": "r²SCAN", "starting_structure": "a measured one from the Crystallography Open Database"}, "ground_state": {"method": "r²SCAN", "program": "dft", "energy_above_hull_meV_per_atom": 71, "magnetic_order": "none"}, "notes_on_the_results": {"notes": ["No value is given. In r²SCAN it has an imaginary harmonic phonon, of 2.5i meV at q = (0.13, 0.13, 0) in the reciprocal axes of the cell that is given. The crystal may distort, or be held by its atoms' own motion, or the functional may be wrong. A mode this small can also come from too few k-points. In that phonon, Rh has 60% of the atoms' mean square displacement and Hf 40%. Of the mean square motion between Rh and its nearest neighbours (Hf), 4% is along the bonds and the rest across them. There were 4 runs, in which the phonons' mesh, the k-points and the Fermi surface's mesh stood for supercells of the following widths. At 14, 41 and 120 Å, some phonons came out imaginary between the calculated wavevectors. At 16, 49 and 137 Å, a calculated phonon was imaginary, at 0.6i meV. At 18, 55 and 138 Å, some phonons came out imaginary between the calculated wavevectors. At 23, 45 and 135 Å, a calculated phonon was imaginary, at 2.5i meV.", "The remaining notes are on the crystal's structure and ground state.", "The crystal lies 71 meV per atom above another structure of this formula, one built by analogy with a form of ZrRh, in space group Cmcm."]}, "run_times": {"this_property": ["r²SCAN single point (2 atoms, 256 k-points): 3 s on 4 vCPUs (AMD EPYC).", "r²SCAN relaxation, 2 runs (2 atoms): 6 s (2,916 k-points, 4 steps) and 7 s (6,912 k-points, 3 steps) on 4 vCPUs (AMD EPYC).", "r²SCAN DFPT electron–phonon coupling with its ground state, Boltzmann resistivity and Eliashberg equations, completed despite an imaginary phonon (2 atoms, 1,458 k-points, 54-point q-mesh, 35,152-point fine k- and q-mesh): 5.0 min on 16 vCPUs (Intel Xeon).", "r²SCAN DFPT electron–phonon coupling with its ground state, Boltzmann resistivity and Eliashberg equations, completed despite an imaginary phonon, 2 runs (2 atoms): 2.0 min (3,456 k-points, 128-point q-mesh, 54,000-point fine k- and q-mesh) and 3.4 min (15×15×15 k-mesh, 5×5×5 q-mesh, 42×42×42 fine k- and q-mesh) on 60 vCPUs (AMD EPYC).", "r²SCAN DFPT electron–phonon coupling with its ground state, Boltzmann resistivity and Eliashberg equations, stopped early after an imaginary phonon (2 atoms, 2,048 k-points, 256-point q-mesh): 1.8 min on 60 vCPUs (Intel Xeon).", "Together these used 8.5 vCPU-hours."]}}